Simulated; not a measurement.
{"formula": "Mg5ZnGa4", "space_group": "P4/mmm", "property": "relaxed structure and formation energy", "method": {"name": "r²SCAN", "program": "dft", "known_error": "On alloys and other crystals with few anions or none in our tests, it missed measured formation enthalpies by 0.05 eV per atom and volumes by 1.5% on average. Its competing phases and elements may have used any of our builds. Put on one zero, their energies agreed within 0.13 meV per atom in nine of ten, but about one magnetic run in fifty ended in another state."}, "notes": ["DFT took every step of the relaxation. No distortion of lower symmetry was looked for, except any that an order of spins or orbitals brings, so the crystal may be unstable against one.", "The hull is built from a list of measured and predicted phases of these elements, in the same method. Most of those were relaxed by a learned potential and then loosely by DFT, which in a few left the potential's cell as it was.", "The states at the Fermi level are averaged over about 0.1 eV.", "A label such as Mg1 counts that element's sites, in the structure's order.", "The formation energy is relative to hcp Mg, hcp Zn and α-Ga.", "Our list of phases has no other structure of this formula, so none was compared."], "caution": "Some of these results are doubtful; see the notes after them.", "structure": {"cell": {"a": 3.227, "c": 17.649}, "sites": [["Mg", "1a", 0, 0, 0], ["Mg", "2g", 0, 0, 0.2042], ["Mg", "2g", 0, 0, 0.4062], ["Zn", "1d", 0.5, 0.5, 0.5], ["Ga", "2h", 0.5, 0.5, 0.1021], ["Ga", "2h", 0.5, 0.5, 0.3055]], "relaxed_in": "r²SCAN", "before_relaxation": {"source": "a calculated one from the Alexandria database", "space_group": "P4/mmm", "cell": {"a": 3.291, "c": 17.662}, "sites": [["Mg", "1a", 0, 0, 0], ["Mg", "2g", 0, 0, 0.2048], ["Mg", "2g", 0, 0, 0.4046], ["Zn", "1d", 0.5, 0.5, 0.5], ["Ga", "2h", 0.5, 0.5, 0.1017], ["Ga", "2h", 0.5, 0.5, 0.3047]]}}, "values": {"formation_energy_eV_per_atom": -0.106, "energy_above_hull_meV_per_atom": 63, "cohesive_energy_eV_per_atom": 2.24, "band_gap_eV": 0.0, "states_at_fermi_level_per_eV_per_atom": 0.31, "unenhanced_sommerfeld_coefficient_mJ_per_K2_per_mol_of_atoms": 0.73, "density_g_per_cm3": 4.21, "volume_Å3_per_atom": 18.38, "magnetic_order": "none", "dimensions_of_bonding": 3, "is_polar": false, "nearest_neighbours_Å": {"Mg–Zn": 2.82, "Mg–Ga": 2.89}, "neighbours": {"Mg1": "8 Ga at 2.91 Å and 4 Mg at 3.23 Å", "Mg2": "8 Ga (4 at 2.90 and 4 at 2.91 Å) and 4 Mg at 3.23 Å", "Mg3": "4 Zn at 2.82 Å, 4 Ga at 2.89 Å and 5 Mg (4 at 3.23 and 1 at 3.31 Å)", "Zn": "8 Mg at 2.82 Å and 4 Zn at 3.23 Å", "Ga1": "8 Mg at 2.91 Å and 4 Ga at 3.23 Å", "Ga2": "8 Mg (4 at 2.89 and 4 at 2.90 Å) and 4 Ga at 3.23 Å"}, "shortest_distances_of_other_pairs_Å": {"Zn–Ga": 3.43}, "lowest_mixture_of_other_formulas": [{"formula": "MgGa", "space_group": "Cmcm", "share_of_atoms": 0.7, "formation_energy_eV_per_atom": -0.173, "structure_is_by_analogy": true}, {"formula": "Mg2Ga", "space_group": "P-62c", "share_of_atoms": 0.15, "formation_energy_eV_per_atom": -0.154, "structure_is_from": "the Materials Project"}, {"formula": "MgZn2", "space_group": "P6_3/mmc", "share_of_atoms": 0.15, "formation_energy_eV_per_atom": -0.165, "structure_is_from": "the Materials Project"}], "energy_above_that_mixture_meV_per_atom": 63}, "notes_on_the_results": {"notes": ["Started from a learned potential's guess instead, DFT relaxes the crystal into another form, which isn't clearly lower.", "The relaxed crystal is itself among the listed phases, one from Alexandria.", "No moments survive from a start with parallel spins."]}, "run_times": {"relaxation_and_ground_state": ["The learned potential PET-MAD, first guess at the structure, which DFT may not use (10 atoms): 14 s on 4 vCPUs (AMD EPYC).", "r²SCAN single point, 8 runs (10 atoms): from 6 s (162 k-points, light settings) to 13 s (162 k-points, spin-polarised, light settings) on 4 vCPUs (AMD EPYC), summing to 91 s.", "r²SCAN relaxation, 2 runs (10 atoms, 4 steps): 12 s (72 k-points) and 17 s (196 k-points) on 4 vCPUs (AMD EPYC).", "r²SCAN relaxation, 3 runs (10 atoms): from 9 s (256 k-points, 6 steps) to 17 s (512 k-points, 10 steps) on 16 vCPUs (AMD EPYC), summing to 42 s.", "r²SCAN single point with band energies (10 atoms, 288 k-points, bands at 145 k-points): 10 s on 16 vCPUs (AMD EPYC).", "Together these used 23 vCPU-minutes."]}}